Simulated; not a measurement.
{"formula": "Sr5InAl5", "space_group": "P-6m2", "property": "optical response and colour of a metal", "method": {"name": "r²SCAN", "program": "dft", "known_error": "In our tests on 21 metals, its reflectance near 633 nm missed the measured one by 4 percentage points in the median, but by 19 to 28 in copper, TiN and AuAl₂, and in an earlier test by 38 in VN."}, "notes": ["The spectrum is that of independent particles, without local fields or spin–orbit coupling. The free electrons' damping isn't calculated, but taken as 0.1 eV. The transitions between bands are smeared by 0.1 eV, and their lifetimes, which would smooth peaks and dips, are left out.", "A reflectance is a flat surface's at normal incidence, and the colour is that of its mirror reflection in daylight. They and ε are means over polarisations. The film is free-standing and has that mean ε, and the sunlight is AM1.5G. The sphere is far smaller than the wavelength, and a value for a range is a mean over photon energy. The dip is the lowest clear local minimum from 390 to 750 nm, and its place is only rough.", "The lowest plasmon is taken as the first energy at which ε₁ rises through zero with an ε₂ under 2, or under 5 if that zero is sharp. The strongest peak of energy loss can lie far higher. Over 8 eV ε₁ often grazes zero, so the plasmon can be many eV wide, and another zero could have counted. Its energy hasn't been tested against measurement."], "structure": {"cell": {"a": 5.864, "c": 10.813}, "sites": [["Sr", "1a", 0, 0, 0], ["Sr", "2h", "1/3", "2/3", 0.3283], ["Sr", "2i", "2/3", "1/3", 0.1945], ["In", "1c", "1/3", "2/3", 0], ["Al", "2g", 0, 0, 0.3085], ["Al", "3k", 0.827, 0.173, 0.5]], "relaxed_in": "r²SCAN", "starting_structure": "a calculated one, made by putting other elements into a structure from the Materials Project or the Crystallography Open Database and relaxing it with the learned potential PET-OMat"}, "values": {"unscreened_plasma_energy_of_free_electrons_eV": 2.46, "least_unscreened_plasma_energy_over_polarisations_eV": 2.38, "polarisation_of_plasmon_and_onset": "none, as they are those of the mean ε", "lowest_plasmon_eV": 11.06, "interband_onset_eV": null, "reflectance_percent": {"450 nm": 50, "550 nm": 52, "633 nm": 52, "650 nm": 51}, "permittivity_at_633_nm": {"ε1": -0.54, "ε2": 17}, "dip_in_reflectance": {"wavelength_nm": 390, "reflectance_percent": 47}, "interband_ε2": {"0.5 eV": 50, "0.75 eV": 31, "1 eV": 34, "1.25 eV": 24, "1.5 eV": 20, "2 eV": 17, "3 eV": 10, "5 eV": 4.4}, "plasmonic_quality_−ε1/ε2_at_633_nm": 0.03, "colour_CIELAB": {"L*": 77, "a*": -1, "b*": 2, "C*": 3}, "sunlight_absorbed_by_an_opaque_piece_percent": 44, "daylight_through_a_10_nm_film_percent": 28, "width_of_hyperbolic_range_eV": 0.0, "absorption_of_a_small_sphere_in_water_um2_per_um3": {"400 to 700 nm": 20, "700 to 1350 nm": 6.8}, "mean_interband_ε2_from_800_to_2500_nm": 30}, "ground_state": {"method": "r²SCAN", "program": "dft", "energy_above_hull_meV_per_atom": 0, "magnetic_order": "none"}, "notes_on_the_results": {"notes": ["The free electrons' plasma energy is 2.46 eV (2.4 across c and 2.6 along c). The mean ε₁ first rises through zero at 0.71 eV, but with an ε₂ of 32 that is too damped to count as a plasmon. The lowest zero that is sharp, or has little loss, is the plasmon at 11.06 eV.", "The mean ε₂ of the transitions between bands is already over 1 at 0.3 eV, the lowest energy that is looked at, so no onset is given. A clear window, in which it stays under 1 just above the plasmon, is looked for only where the plasmon lies under 5 eV.", "At 633 nm, by axis, ε is −2.5 + 17i across c and 3.3 + 16i along c. Depending on the polarisation, it reflects 54% across c and 47% along c, a contrast of 8 points by the unrounded values.", "The absorption of a small sphere of it in water has no strong, clear peak between 0.5 and 5 eV, but rises to 118 μm² per μm³ by 5 eV. The sphere's plasmon needs ε₁ near −3.5 and a small ε₂.", "From 1.69 eV to 2.08 eV, ε₁ is negative for one polarisation and positive for another. But to count as hyperbolic it has to be larger in size than ε₂ in both, and no such range is 0.05 eV wide. Within that stretch it comes nearest at 2.00 eV, where ε is −2.7 + 17i across c and 2.9 + 17i along c."]}, "run_times": {"this_property": ["r²SCAN single point with independent-particle optics (11 atoms, 256 k-points, 113 empty bands): 43 min on 4 vCPUs (AMD EPYC)."]}}